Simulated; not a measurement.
{"formula": "In2Cr3O8", "space_group": "C2/m", "property": "electric field gradients and quadrupole couplings", "method": {"name": "r²SCAN+U (U = 1 eV on Cr)", "program": "dft", "known_error": "In our tests on 74 crystals, none a known magnet or with a U, 83 quadrupole couplings lay typically 10% from the measured ones, but small ones can be far off, and in four salts with nearly degenerate d orbitals Fe's Mössbauer splittings were mostly 1.6 to 3 times too large."}, "notes": ["The gradients are for atoms at rest. Vzz is the tensor's principal value of largest size. A coupling is the size of eQVzz/h, for the isotope's tabulated quadrupole moment Q (Stone, IAEA, INDC(NDS)-0833, 2021). A site's number counts its element's sites in the structure's order.", "Spin–orbit coupling is left out, which can move the gradients at and beside In. In our tests it moved some heavy elements' by next to nothing, and Bi's in Bi₂Se₃ by over half.", "The gradients are those of the magnetic state, whose order, uneven filling of the orbitals or slight distortion can give a site a gradient or an asymmetry that the structure's symmetry forbids. Where it makes a site's atoms differ, the largest is given. An NQR line leaves out the hyperfine field of that order, which would split it.", "The remaining notes are on the crystal's structure and ground state.", "r²SCAN+U can choose the wrong magnetic order, or give one to a crystal that really has none."], "caution": "Some of these results are doubtful; see the notes after them.", "values": {"sites": {"In": {"Vzz_1e21_V_per_m2": -5.38, "asymmetry": 0.33, "Vzz_axis": "along a", "isotope": "115In", "quadrupole_coupling_size_MHz": 100, "highest_NQR_line_MHz": 16.6}, "Cr1": {"Vzz_1e21_V_per_m2": -0.67, "asymmetry": 0.84, "isotope": "53Cr", "quadrupole_coupling_size_MHz": 2.44, "highest_NQR_line_MHz": 1.35}, "Cr2": {"Vzz_1e21_V_per_m2": 2.15, "asymmetry": 0.46, "isotope": "53Cr", "quadrupole_coupling_size_MHz": 7.79, "highest_NQR_line_MHz": 4.03}, "O1": {"Vzz_1e21_V_per_m2": -2.93, "asymmetry": 0.89, "isotope": "17O", "quadrupole_coupling_size_MHz": 1.81, "highest_NQR_line_MHz": 0.488}, "O2": {"Vzz_1e21_V_per_m2": 3.48, "asymmetry": 0.57, "isotope": "17O", "quadrupole_coupling_size_MHz": 2.16, "highest_NQR_line_MHz": 0.612}, "O3": {"Vzz_1e21_V_per_m2": 2.74, "asymmetry": 0.43, "isotope": "17O", "quadrupole_coupling_size_MHz": 1.7, "highest_NQR_line_MHz": 0.492}}}, "structure": {"cell": {"a": 10.595, "b": 5.896, "c": 4.946, "beta": 110.06}, "sites": [["In", "4i", 0.2767, 0, 0.8383], ["Cr", "2a", 0, 0, 0], ["Cr", "4h", 0, 0.2578, 0.5], ["O", "4i", 0.1049, 0, 0.4177], ["O", "4i", 0.3988, 0, 0.5769], ["O", "8j", 0.1164, 0.2244, 0.9008]], "relaxed_in": "r²SCAN+U (U = 1 eV on Cr)", "starting_structure": "a calculated one from the Alexandria database"}, "ground_state": {"method": "r²SCAN+U", "program": "dft", "energy_above_hull_meV_per_atom": 25, "magnetic_order": "antiferromagnetic", "kind_of_order_is_decided_in_this_method": false}, "notes_on_the_results": {"notes": ["By Löwdin's projections, In's p orbital along the axis of Vzz holds 0.41 electrons, and the two across it 0.37 each on average. These counts move charge from anions to cations, so they compare only between sites with like neighbours, and to about 0.03 electron. In our tests an imbalance of under 0.2 electron followed the gradient poorly.", "At Cr1, Cr2, O1, O2 and O3, a coarser mesh of k-points may change the gradient by up to a quarter, or by 0.04 × 10²¹ V/m² where it is small.", "Where the asymmetry is near 1, Vzz's sign and axis say little.", "The remaining notes are on the crystal's structure and ground state.", "The magnetic order is undecided, since the lowest states are too close to rank with confidence.", "The electrons with a U may settle in several states, and this is the lowest that a search found in this cell.", "The crystal comes out as a metal with its U, which suits insulators: a U favours moments, and an order of charges or orbitals that would open a gap can be missed."]}, "run_times": {"this_property": ["r²SCAN+U single point with electric field gradients, 2 runs (26 atoms, spin-polarised): 65 s (192 k-points) and 1.7 min (378 k-points) on 16 vCPUs (AMD EPYC).", "r²SCAN+U single point (26 atoms, 360 k-points, spin-polarised): 2.4 min on 16 vCPUs (AMD EPYC).", "Together these used 83 vCPU-minutes."]}}